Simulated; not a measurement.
{"formula": "CuAl2", "space_group": "I4/mcm", "property": "relaxed structure and ground state", "method": {"name": "optB86b-vdW", "program": "VASP 6.6.1", "in_general": "The crystal is relaxed with density functional theory in VASP, a plane-wave PAW code, using optB86b-vdW, a nonlocal van der Waals functional, with spin. DFT starts from a learned potential's guess (PET-MAD or PET-OMat) where that lies near the starting structure, and from the starting structure too where the guess goes far. A few collinear magnetic orders are tried wherever a moment survives, and the relaxation keeps the starting symmetry unless such an order lowers it. All this is at 0 K, for perfectly ordered crystals, without zero-point energy, spin–orbit coupling or a Hubbard U. VASP gives the energies, forces and stresses, and our own optimiser moves the atoms and the cell, with the stress corrected for the finite cutoff."}, "structure": {"cell": {"a": 6.06, "c": 4.817}, "sites": [["Cu", "4a", 0, 0, 0.25], ["Al", "8h", 0.1576, 0.6576, 0]], "relaxed_in": "optB86b-vdW", "starting_structure": "a measured one from the Crystallography Open Database", "before_relaxation": {"space_group": "I4/mcm", "cell": {"a": 6.067, "c": 4.877}, "sites": [["Cu", "4a", 0, 0, 0.25], ["Al", "8h", 0.1581, 0.6581, 0]]}}, "values": {"volume_Å3_per_atom": 14.74, "density_g_per_cm3": 4.41, "formation_energy_eV_per_atom": -0.162, "band_gap_eV": 0.0, "magnetic_order": "none"}, "measured": ["Measured at an unlisted temperature: a = 6.067 Å and c = 4.877 Å (Meetsma et al., Journal of Solid State Chemistry, 1989; COD 9012196). The relaxed volume is 1.5% smaller. In the measured cell, the relaxed fractional coordinates put every atom within 0.01 Å of its measured place."], "notes_on_the_results": {"notes": ["Relaxed CuAl₂: space group I4/mcm, 6 atoms in the primitive cell, 14.74 Å³ per atom, 4.41 g/cm³", "Neighbours: Cu has 2 Cu at 2.41 Å and 8 Al at 2.58 Å. Al has 4 Cu at 2.58 Å and 7 Al (1 at 2.70, 2 at 2.88 and 4 at 3.07 Å).", "Formation energy: −0.162 eV per atom, from fcc Cu (space group Fm-3m) and fcc Al (space group Fm-3m).", "Magnetism: no moments. No lower state came from starting with parallel spins.", "Band gap (optB86b-vdW): none, so it is a metal. The density of states at the Fermi level, averaged over about 0.1 eV, is 0.33 per eV per atom."]}, "run_times": {"this_calculation": ["VASP, optB86b-vdW single point, 4 runs (6 atoms): from 16 s (45 k-points, spin-polarised, light settings) to 41 s (256 k-points, spin-polarised, light settings) on 16 vCPUs (AMD EPYC), summing to 1.7 min.", "The learned potential PET-OMat, finite-difference Hessian to precondition DFT's relaxation, 2 runs (6 atoms): 16 to 17 s each on 4 vCPUs (AMD EPYC).", "VASP, optB86b-vdW relaxation, 2 runs (6 atoms): 92 s (8×8×8 k-mesh, 6 steps) and 1.8 min (6×6×6 k-mesh, 5 steps) on 16 vCPUs (AMD EPYC).", "VASP, optB86b-vdW single point with band energies (6 atoms, 8×8×8 k-mesh, bands at 146 k-points): 33 s on 16 vCPUs (AMD EPYC).", "Together these used 92 vCPU-minutes."]}}